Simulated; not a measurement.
{"material": "BaAg2", "space_group": "P6/mmm (191)", "method": "Plane-wave PAW DFT in our DFT code, on a perfect, fully ordered crystal, which may really be disordered, or stable only at another pressure or temperature. The main method, r²SCAN, relaxed it at 0 K within its space group, and searched its primitive cell for a lower electronic or magnetic state. Its Fermi surface is in r²SCAN, PBEsol, LAK (the meta-GGA of Lebeda, Aschebrock and Kümmel), HSE06 and r²SCAN with spin–orbit coupling, all from that structure and any moments, with no further search. Spin–orbit coupling is left out unless it's named. The interpolated bands were cut into sheets at a row of energies, for a thermal mean at 295 K, and Chambers's formula was summed over the electrons' semiclassical orbits on them, without magnetic breakdown. Except in any section on phonons, the scattering isn't calculated. Every state is assumed to have either the same mean free path λ or the same relaxation time, whose size then cancels from the weak-field Hall coefficient.", "definitions": "The Hall tensor R is that of E = (R B) × J, and is negative for electrons. Its mean is a third of its trace. The Hall density is 1/|eR|, from that mean, and counts the carriers only for a single round pocket. ρλ is the resistivity times an equal path, and its mean is that of the mean conductivity. The Hall mobility is the size of the mean R over the mean resistivity, so in an anisotropic metal it mixes directions. It's left out where the anisotropy is extreme, or puts it above the mobility for every choice of axes. The ballistic conductance is per area of the named plane. x lies along a, y in the plane of a and b, and z at right angles to both.", "tests": "Our tests, as shares of a Hall tensor's largest component (or of 0.5e-10 m³/C, if that is more), for assumed scattering: in the main method, finer meshes and sheets moved about 4,000 metals' tensors at 0 K by a median 0.3%, about one in 100 by over 10%, and the worst by 56%. Our own sum over the triangles stands in for the orbits where the usual sheets failed, where ρλ differs over tenfold between directions, or where the tensors at 0 and 295 K lie very far apart. In PBEsol, VASP with BoltzTraP2 repeated 131 cells of up to 8 atoms within a median 2.5% for equal paths and 5% for equal times, though a tenth were over about 20% off, and the worst 73%. The finer settings moved the mean transverse magnetoresistance at 100 T nm by a median 0.3% of itself and up to 20%, where it's over 0.001%. HSE06's k-mesh is twice as coarse as the others', and neither it nor the phonons' meshes were tested.", "lab_check": "Our Hall coefficients missed their lab check, which was fixed beforehand for equal paths. In 15 nonmagnetic compounds at room temperature, two of them silicides and none an aluminide, the main method's differed from the measured ones by a median 59%, with one sign wrong, and 5 of 14 elements' signs were wrong too. For equal times the compounds' differed by 57%, with no sign wrong. With the phonons' own scattering they differed by 39%, with no sign wrong, in the 14 that gave a value. Most of the measurements are of films or were read off figures, and three doubtful ones were left out. Other studies of three of our worst misses, which we looked for only afterwards, differ from those used by up to tenfold and lie nearer to ours, so these figures may overstate our errors up to twofold.", "series": ["The Ag–Ba system: Hall coefficients", "Crystals in P6/mmm with 1 Ba and 2 X in the primitive cell: Hall coefficients"], "with_the_phonons'_scattering": {"method": "The linearised Boltzmann equation was solved at 295 K, at each functional's own 0 K lattice and without spin–orbit coupling, with harmonic phonons and their couplings from density-functional perturbation theory. It leaves out thermal expansion, anharmonicity, defects and all other scattering. The mean free path is ρλ over the resistivity, averaged over three axes.", "by_method": {"r²SCAN": {"Hall_coefficient_1e-10_m3_C": {"field along a": -5.71, "field along c": -7.23, "mean": -6.22}, "resistivity_uohm_cm": {"along a": 11.8, "along c": 21.6, "mean": 13.9}, "mean_free_path_nm": 16.3, "Hall_mobility_cm2_V_s": 45.0, "cell_lengths_A": [4.855, 4.855, 4.377]}, "PBEsol": {"Hall_coefficient_1e-10_m3_C": {"field along a": -5.23, "field along c": -7.4, "mean": -5.95}, "resistivity_uohm_cm": {"along a": 12.4, "along c": 21.6, "mean": 14.5}, "mean_free_path_nm": 15.0, "Hall_mobility_cm2_V_s": 41.0, "cell_lengths_A": [4.796, 4.796, 4.259]}, "RPBE": {"Hall_coefficient_1e-10_m3_C": {"field along a": -6.6, "field along c": -7.74, "mean": -6.98}, "resistivity_uohm_cm": {"along a": 12.7, "along c": 23.0, "mean": 15.0}, "mean_free_path_nm": 15.5, "Hall_mobility_cm2_V_s": 47.0, "cell_lengths_A": [5.001, 5.001, 4.485]}}, "the_resistivity's_lab_check": "This method missed its lab check. At room temperature the main method differed from the measured phonon-limited resistivities of 10 compounds by a factor of 1.6 on average (7 too low). Studies of one compound can differ by 70%. It differed from 16 less certain values, most of which include defects' resistance, by a factor of 1.9 on average (15 too low)."}, "Hall_coefficient_at_295_K_for_assumed_scattering_1e-10_m3_C": {"r²SCAN": {"equal_mean_free_paths": {"field along a": -7.9, "field along c": -7.1, "mean": -7.63}, "equal_relaxation_times": {"field along a": -4.39, "field along c": -4.89, "mean": -4.55}}, "PBEsol": {"equal_mean_free_paths": {"field along a": -7.68, "field along c": -7.17, "mean": -7.51}, "equal_relaxation_times": {"field along a": -4.31, "field along c": -5.42, "mean": -4.68}}, "LAK": {"equal_mean_free_paths": {"field along a": -8.12, "field along c": -7.64, "mean": -7.96}, "equal_relaxation_times": {"field along a": -4.59, "field along c": -5.61, "mean": -4.93}}, "HSE06": {"equal_mean_free_paths": {"field along a": -7.63, "field along c": -6.74, "mean": -7.33}, "equal_relaxation_times": {"field along a": -4.34, "field along c": -4.73, "mean": -4.47}}, "r²SCAN with spin–orbit coupling": {"equal_mean_free_paths": {"field along a": -7.95, "field along c": -7.05, "mean": -7.65}, "equal_relaxation_times": {"field along a": -4.36, "field along c": -4.82, "mean": -4.51}}}, "its_mean_for_equal_paths": {"sign": "All 5 methods with a value have it negative, though they share that assumption.", "range_across_methods_1e-10_m3_C": 0.63, "as_percent_of_their_mean_size": 8.3}, "from_that_mean": {"r²SCAN": {"sign": "as of electrons", "Hall_density_1e22_per_cm3": 0.817, "Hall_density_per_atom": 0.243, "Hall_mobility_for_each_nm_of_path_cm2_V_s": 3.36}, "PBEsol": {"sign": "as of electrons", "Hall_density_1e22_per_cm3": 0.831, "Hall_density_per_atom": 0.248, "Hall_mobility_for_each_nm_of_path_cm2_V_s": 3.38}, "LAK": {"sign": "as of electrons", "Hall_density_1e22_per_cm3": 0.784, "Hall_density_per_atom": 0.233, "Hall_mobility_for_each_nm_of_path_cm2_V_s": 3.46}, "HSE06": {"sign": "as of electrons", "Hall_density_1e22_per_cm3": 0.851, "Hall_density_per_atom": 0.253, "Hall_mobility_for_each_nm_of_path_cm2_V_s": 3.32}, "r²SCAN with spin–orbit coupling": {"sign": "as of electrons", "Hall_density_1e22_per_cm3": 0.816, "Hall_density_per_atom": 0.243, "Hall_mobility_for_each_nm_of_path_cm2_V_s": 3.36}}, "by_band_in_r²SCAN_for_equal_paths": {"about": "The bands near the Fermi level, upwards in energy, but for those with next to no part. Two that a screw axis sticks together on a face of the zone count as one.", "bands": [{"percent_of_the_conductivity": 35.1, "part_of_the_mean_Hall_coefficient_1e-10_m3_C": 3.47}, {"percent_of_the_conductivity": 64.9, "part_of_the_mean_Hall_coefficient_1e-10_m3_C": -11.1}]}, "magnetoresistance": {"about": "The rise of the resistivity in a field, in % and to no finer than 0.001, for equal paths. It depends only on the field times the path. A mean is over fields and currents along x, y and z. These values have no lab check.", "transverse_mean": {"r²SCAN": {"100 T nm": 1.2, "1000 T nm": 44.0}, "PBEsol": {"100 T nm": 1.2, "1000 T nm": 43.0}, "LAK": {"100 T nm": 1.2, "1000 T nm": 46.0}, "HSE06": {"100 T nm": 1.2, "1000 T nm": 43.0}, "r²SCAN with spin–orbit coupling": {"100 T nm": 1.1, "1000 T nm": 44.0}}, "longitudinal_mean": {"r²SCAN": {"100 T nm": 0.76, "1000 T nm": 13.0}, "PBEsol": {"100 T nm": 0.75, "1000 T nm": 13.0}, "LAK": {"100 T nm": 0.79, "1000 T nm": 14.0}, "HSE06": {"100 T nm": 0.76, "1000 T nm": 13.0}, "r²SCAN with spin–orbit coupling": {"100 T nm": 0.68, "1000 T nm": 13.0}}, "in_r²SCAN_at_100_T_nm": {"field along x": {"current along x": 0.6, "current along y": 1.0, "current along z": 1.4}, "field along y": {"current along x": 1.0, "current along y": 0.59, "current along z": 1.4}, "field along z": {"current along x": 1.1, "current along y": 1.1, "current along z": 1.1}}}, "Fermi_surface": {"r²SCAN": {"rho_lambda_1e-16_ohm_m2": {"along a": 19.7, "along c": 33.0, "mean": 22.7}, "mean_speed_1e5_m_s": 7.67, "ballistic_conductance_1e15_S_m2": {"(0001)": 0.227, "(10-10)": 0.348, "(11-20)": 0.35, "(10-11)": 0.325}}, "PBEsol": {"rho_lambda_1e-16_ohm_m2": {"along a": 19.2, "along c": 32.2, "mean": 22.2}, "mean_speed_1e5_m_s": 7.46, "ballistic_conductance_1e15_S_m2": {"(0001)": 0.231, "(10-10)": 0.356, "(11-20)": 0.358, "(10-11)": 0.334}}, "LAK": {"rho_lambda_1e-16_ohm_m2": {"along a": 20.1, "along c": 32.1, "mean": 23.0}, "mean_speed_1e5_m_s": 7.44, "ballistic_conductance_1e15_S_m2": {"(0001)": 0.233, "(10-10)": 0.341, "(11-20)": 0.343, "(10-11)": 0.323}}, "HSE06": {"rho_lambda_1e-16_ohm_m2": {"along a": 19.2, "along c": 31.8, "mean": 22.1}, "mean_speed_1e5_m_s": 8.54, "ballistic_conductance_1e15_S_m2": {"(0001)": 0.236, "(10-10)": 0.357, "(11-20)": 0.358, "(10-11)": 0.335}}, "r²SCAN with spin–orbit coupling": {"rho_lambda_1e-16_ohm_m2": {"along a": 19.7, "along c": 33.1, "mean": 22.8}, "mean_speed_1e5_m_s": 7.64, "ballistic_conductance_1e15_S_m2": {"(0001)": 0.226, "(10-10)": 0.347, "(11-20)": 0.349, "(10-11)": 0.325}}}, "at_0_K": {"Hall_coefficient_1e-10_m3_C": {"r²SCAN": {"equal_mean_free_paths": {"field along a": -7.91, "field along c": -7.13, "mean": -7.65}, "equal_relaxation_times": {"field along a": -4.41, "field along c": -4.95, "mean": -4.59}}}, "largest_change_of_a_component_with_finer_meshes_and_sheets_in_r²SCAN": {"equal_mean_free_paths": {"1e-10_m3_C": 0.013, "percent_of_the_largest_component": 0.2}, "equal_relaxation_times": {"1e-10_m3_C": 0.017, "percent_of_the_largest_component": 0.3}}}, "copper_calculated_likewise": {"Hall_coefficient_at_295_K_1e-10_m3_C": {"with_the_phonons'_scattering": {"r²SCAN": -0.399, "PBEsol": -0.389, "RPBE": -0.477}, "equal_mean_free_paths": {"r²SCAN": -0.357, "PBEsol": -0.358, "LAK": -0.35, "HSE06": -0.375}, "equal_relaxation_times": {"r²SCAN": -0.452, "PBEsol": -0.453, "LAK": -0.444, "HSE06": -0.472}}, "transverse_magnetoresistance_at_100_T_nm_percent": {"r²SCAN": 0.027, "PBEsol": 0.027, "LAK": 0.027, "HSE06": 0.028}}, "structure_in_r²SCAN": {"conventional_cell": {"lengths_A": [4.8547, 4.8547, 4.3773], "angles_deg": [90.0, 90.0, 120.0]}, "primitive_vectors_A": [[4.8547, 0.0, 0.0], [-2.4273, 4.2043, 0.0], [0.0, 0.0, 4.3773]], "fractional_sites": [["Ba", 0.0, 0.0, 0.0], ["Ag", 0.3333, 0.6667, 0.5], ["Ag", 0.6667, 0.3333, 0.5]]}, "run_times": ["r²SCAN relaxation of the crystal, with a search for lower electronic states, in our DFT code (3 atoms): 58 s on 32 vCPUs (Intel Xeon).", "r²SCAN Fermi sheets at 295 K, with their orbits in a magnetic field, in our DFT code (3 atoms): 304 s on 16 vCPUs (Intel Xeon).", "r²SCAN Fermi sheets at 0 K, with their orbits in a magnetic field, in our DFT code, 2 runs (3 atoms): 14 to 49 s each on 16 vCPUs (AMD EPYC, Intel Xeon).", "PBEsol Fermi sheets at 295 K, with their orbits in a magnetic field, in our DFT code (3 atoms): 117 s on 16 vCPUs (AMD EPYC 9755).", "LAK Fermi sheets at 295 K, with their orbits in a magnetic field, in our DFT code (3 atoms): 100 s on 16 vCPUs (Intel Xeon).", "HSE06 Fermi sheets at 295 K, with their orbits in a magnetic field, in our DFT code (3 atoms): 169 s on 16 vCPUs (Intel Xeon).", "r²SCAN with spin–orbit coupling Fermi sheets at 295 K, with their orbits in a magnetic field, in our DFT code (3 atoms): 98 s on 16 vCPUs (Intel Xeon).", "r²SCAN phonons and their Hall coefficient, in our DFT code (3 atoms): 467 s on 32 vCPUs (AMD EPYC 9755).", "PBEsol relaxation of the crystal, with a search for lower electronic states, in our DFT code (3 atoms): 48 s on 32 vCPUs (Intel Xeon).", "PBEsol phonons and their Hall coefficient, in our DFT code (3 atoms): 319 s on 32 vCPUs (AMD EPYC 9755).", "RPBE relaxation of the crystal, with a search for lower electronic states, in our DFT code (3 atoms): 64 s on 32 vCPUs (Intel Xeon).", "RPBE phonons and their Hall coefficient, in our DFT code (3 atoms): 427 s on 32 vCPUs (AMD EPYC 9755)."]}